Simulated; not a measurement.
{"formula": "Sr2Rh3PtAs4", "space_group": "P-4m2", "property": "relaxed structure and formation energy", "method": {"name": "r²SCAN", "program": "dft", "known_error": "On compounds other than oxides and halides in our tests, it missed measured formation enthalpies by 0.06 eV per atom and volumes by 1.6% on average. Its competing phases and elements may have used any of our builds. Put on one zero, their energies agreed within 0.13 meV per atom in nine of ten, but about one magnetic run in fifty ended in another state."}, "notes": ["A learned potential took the relaxation's first steps, and DFT finished it. No distortion of lower symmetry was looked for, except any that an order of spins or orbitals brings, so the crystal may be unstable against one.", "The values with spin–orbit coupling rest on a further run, with no atom moved. All the others leave it out.", "The hull is built from a list of measured and predicted phases of these elements, in the same method. Most of those were relaxed by a learned potential and then loosely by DFT, which in a few left the potential's cell as it was.", "In our tests the cohesive energies of 22 transition metals missed by 0.4 eV per atom on average, and a compound carries its elements' errors in proportion.", "The states at the Fermi level are averaged over about 0.1 eV.", "A label such as Rh1 counts that element's sites, in the structure's order.", "The formation energy is relative to fcc Sr (ferromagnetic in r²SCAN, unlike the real metal; the moments lower that metal by about 8 meV per Sr atom), fcc Rh, fcc Pt and black As (not its usual form).", "Our list of phases has no other structure of this formula, so none was compared."], "structure": {"cell": {"a": 4.413, "c": 9.801}, "sites": [["Sr", "2g", 0, 0.5, 0.2568], ["Rh", "1a", 0, 0, 0], ["Rh", "2g", 0, 0.5, 0.6139], ["Pt", "1b", 0.5, 0.5, 0], ["As", "1c", 0.5, 0.5, 0.5], ["As", "1d", 0, 0, 0.5], ["As", "2g", 0, 0.5, 0.8684]], "relaxed_in": "r²SCAN", "before_relaxation": {"source": "a calculated one from the Alexandria database", "space_group": "P-4m2", "cell": {"a": 4.406, "c": 10.039}, "sites": [["Sr", "2g", 0, 0.5, 0.2563], ["Rh", "1a", 0, 0, 0], ["Rh", "2g", 0, 0.5, 0.6192], ["Pt", "1b", 0.5, 0.5, 0], ["As", "1c", 0.5, 0.5, 0.5], ["As", "1d", 0, 0, 0.5], ["As", "2g", 0, 0.5, 0.8672]]}}, "values": {"formation_energy_eV_per_atom": -0.829, "energy_above_hull_meV_per_atom": 76, "cohesive_energy_eV_per_atom": 4.54, "band_gap_eV": 0.0, "states_at_fermi_level_per_eV_per_atom": 0.57, "unenhanced_sommerfeld_coefficient_mJ_per_K2_per_mol_of_atoms": 1.34, "density_g_per_cm3": 8.52, "volume_Å3_per_atom": 19.09, "magnetic_order": "none", "formation_energy_with_spin_orbit_eV_per_atom": -0.822, "band_gap_with_spin_orbit_eV": 0.0, "states_at_fermi_level_with_spin_orbit_per_eV_per_atom": 0.57, "dimensions_of_bonding": 3, "is_polar": false, "nearest_neighbours_Å": {"Rh–As": 2.47, "Pt–As": 2.56, "Sr–As": 3.25}, "neighbours": {"Sr": "8 As (4 at 3.25 and 4 at 3.35 Å), 6 Rh (2 at 3.35 and 4 at 3.37 Å) and 2 Pt at 3.35 Å [1 more As at 3.81 Å]", "Rh1": "4 As at 2.56 Å and 4 Pt at 3.12 Å [RhAs₄ tetrahedron, angles 105 to 119°]", "Rh2": "5 As (4 at 2.47 and 1 at 2.49 Å) [distorted RhAs₅ square pyramid]", "Pt": "4 As at 2.56 Å and 4 Rh at 3.12 Å [PtAs₄ tetrahedron, angles 105 to 119°]", "As1 and As2": "4 Rh at 2.47 Å and 4 Sr at 3.25 Å", "As3": "3 Rh (1 at 2.49 and 2 at 2.56 Å), 2 Pt at 2.56 Å and 4 Sr at 3.35 Å"}, "shortest_distances_of_other_pairs_Å": {"Rh–Rh": 3.84}, "lowest_mixture_of_other_formulas": [{"formula": "SrRh2As2", "space_group": "I4/mmm", "share_of_atoms": 0.333, "formation_energy_eV_per_atom": -0.89, "structure_is_from": "the Materials Project"}, {"formula": "SrPtAs", "space_group": "I4_1md", "share_of_atoms": 0.3, "formation_energy_eV_per_atom": -1.164, "structure_is_from": "Alexandria"}, {"formula": "SrRh4As3", "space_group": "P4/mmm", "share_of_atoms": 0.267, "formation_energy_eV_per_atom": -0.758, "structure_is_from": "Alexandria"}, {"formula": "RhAs2", "space_group": "P2_1/c", "share_of_atoms": 0.1, "formation_energy_eV_per_atom": -0.568, "structure_is_from": "the Materials Project"}], "energy_above_that_mixture_meV_per_atom": 76}, "notes_on_the_results": {"notes": ["Through its 8 As, Sr shares faces with 4 Sr and 5 Rh, edges with 4 Sr, 2 Rh and 2 Pt, and corners with 4 Sr, 8 Rh and 4 Pt. Through its 4 As, Rh1 shares edges with 4 Sr and 4 Pt, and corners with 8 Sr and 8 Rh (Rh–As–Rh 119 to 120°). Through its 5 As, Rh2 shares faces with 5 Sr, edges with 4 Rh, and corners with 4 Sr, 6 Rh (Rh–As–Rh 120 to 126°) and 2 Pt. Through its 4 As, Pt shares edges with 4 Sr and 4 Rh, and corners with 8 Sr, 4 Rh and 4 Pt (Pt–As–Pt 119°).", "No lower state came from starting with parallel or opposed spins."]}, "run_times": {"relaxation_and_ground_state": ["The learned potential PET-MAD, first guess at the structure, which DFT may not use (10 atoms): 17 s on 4 vCPUs (AMD EPYC).", "r²SCAN single point, 9 runs (10 atoms): from 12 s (192 k-points, light settings) to 24 s (192 k-points, spin-polarised, light settings) on 4 vCPUs (AMD EPYC), summing to 2.6 min.", "r²SCAN single point, 3 runs (20 atoms, spin-polarised, light settings): from 21 s (100 k-points) to 31 s (128 k-points) on 16 vCPUs (AMD EPYC), summing to 78 s.", "r²SCAN relaxation (10 atoms, 196 k-points, 5 steps): 27 s on 4 vCPUs (AMD EPYC).", "r²SCAN single point with band energies (10 atoms, 256 k-points, bands at 126 k-points): 13 s on 16 vCPUs (AMD EPYC).", "r²SCAN single point with density of states (10 atoms, 147 k-points, 1,176-point k-mesh for the density of states): 30 s on 4 vCPUs (AMD EPYC).", "r²SCAN+SOC single point with density of states (10 atoms, 147 k-points, 1,176-point k-mesh for the density of states): 38 s on 16 vCPUs (AMD EPYC).", "Together these used 50 vCPU-minutes."]}}